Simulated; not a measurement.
{"formula": "KMn(HSO4)(SO4)·2H2O", "space_group": "P1", "property": "relaxed structure and formation energy", "method": {"name": "r²SCAN+U (U = 1.7 eV on Mn)", "program": "dft", "known_error": "On oxides and halides with a U in our tests, it missed measured formation enthalpies by 0.03 eV per atom and volumes by 1% on average. Its competing phases and elements may have used any of our builds. Put on one zero, their energies agreed within 0.13 meV per atom in nine of ten, but about one magnetic run in fifty ended in another state."}, "notes": ["The hull is built from a list of measured and predicted phases of these elements, in the same method. Most of those were relaxed by a learned potential and then loosely by DFT, which in a few left the potential's cell as it was.", "The energies of the metals with a U, and of O₂, F₂ and Cl₂, each have a shift that is fitted to measured formation enthalpies.", "The formation energy leaves out zero-point energy, which matters with so much hydrogen.", "A label such as H1 counts that element's sites, in the structure's order.", "The formation energy is relative to bcc K, Mn's fitted energy, H₂ molecules, orthorhombic S₈ and O₂'s fitted energy.", "Our list of phases has no other structure of this formula, so none was compared.", "In our tests on oxides of divalent Mn or Ni, the gap in r²SCAN with a U was mostly too narrow, by up to 1.8 eV.", "r²SCAN+U can choose the wrong magnetic order, or give one to a crystal that really has none."], "caution": "Some of these results are doubtful; see the notes after them.", "values": {"formation_energy_eV_per_atom": -1.58, "energy_above_hull_meV_per_atom": 3, "band_gap_eV": 4.65, "gap_is_direct": false, "least_direct_gap_eV": 4.71, "density_g_per_cm3": 2.5, "volume_Å3_per_atom": 11.31, "magnetic_order": "ferromagnetic", "kind_of_order_is_decided_in_this_method": false, "net_moment_μB_per_formula_unit": 5.0, "dimensions_of_bonding": 3, "is_polar": true, "nearest_neighbours_Å": {"H–O": 0.97, "S–O": 1.46, "Mn–O": 2.14, "K–O": 2.7}, "neighbours": {"K": "10 O at 2.70 to 3.38 Å", "Mn": "6 O at 2.14 to 2.21 Å [MnO₆ octahedron, angles 87 to 93°]", "H1": "1 O at 0.98 Å, facing 1 O at 1.72 Å (O–H···O 155°)", "H2 and H4": "1 O at 0.97 Å, facing 1 O at 2.26 to 2.41 Å (O–H···O 122 to 137°)", "H3": "1 O at 1.05 Å, facing 1 O at 1.45 Å (O–H···O 178°)", "H5": "1 O at 0.98 Å, facing 1 O at 1.80 Å (O–H···O 152°)", "S1 and S2": "4 O at 1.46 to 1.55 Å", "O1 and O10": "2 H at 0.97 to 0.98 Å (107° apart), 1 Mn at 2.18 Å and 1 K at 3.10 to 3.38 Å", "O2 and O9": "1 S at 1.47 to 1.48 Å, 1 Mn at 2.14 to 2.19 Å (S–O–Mn 130 to 132°) and 1 K at 2.70 to 2.76 Å", "O3 and O8": "1 S at 1.46 to 1.47 Å and 1 K at 2.77 to 2.80 Å", "O4 and O7": "1 S at 1.47 to 1.49 Å and 1 Mn at 2.15 to 2.21 Å (S–O–Mn 129 to 133°)", "O5": "1 H at 1.05 Å, 1 S at 1.55 Å and 2 K at 3.07 and 3.26 Å", "O6": "1 H at 1.45 Å (bonded to another atom), 1 S at 1.49 Å and 2 K at 2.90 and 3.31 Å"}, "shortest_distances_of_other_pairs_Å": {"K–S": 3.54}, "lowest_mixture_of_other_formulas": [{"formula": "MnSO4·H2O", "space_group": "C2/c", "share_of_atoms": 0.421, "formation_energy_eV_per_atom": -1.616}, {"formula": "KHSO4", "space_group": "Pbca", "share_of_atoms": 0.286, "formation_energy_eV_per_atom": -1.752, "structure_is_from": "the Materials Project"}, {"formula": "(H5O2)2(SO4)·4H2O", "space_group": "Cc", "share_of_atoms": 0.181, "formation_energy_eV_per_atom": -1.153, "structure_is_from": "the Materials Project"}, {"formula": "K2Mn(SO4)2·2H2O", "space_group": "P-1", "share_of_atoms": 0.111, "formation_energy_eV_per_atom": -1.728, "structure_is_from": "the Materials Project"}], "energy_above_that_mixture_meV_per_atom": 3}, "structure": {"cell": {"a": 4.677, "b": 5.859, "c": 8.265, "alpha": 103.19, "beta": 98.89, "gamma": 96.99}, "sites": [["K", "1a", 0.0295, 0.0015, -0.0044], ["Mn", "1a", 0.999, 0.0025, 0.508], ["H", "1a", 0.0525, 0.6509, 0.6802], ["H", "1a", 0.3633, 0.7015, 0.6342], ["H", "1a", 0.4886, 0.5287, 0.0168], ["H", "1a", 0.6192, 0.2829, 0.3918], ["H", "1a", 0.912, 0.3404, 0.3285], ["S", "1a", 0.3725, 0.6756, 0.2589], ["S", "1a", 0.6113, 0.3175, 0.7524], ["O", "1a", 0.1894, 0.7702, 0.6519], ["O", "1a", 0.2021, 0.8701, 0.2913], ["O", "1a", 0.1984, 0.4409, 0.2259], ["O", "1a", 0.3696, 0.2837, 0.6049], ["O", "1a", 0.4825, 0.6966, 0.0942], ["O", "1a", 0.492, 0.2989, 0.9067], ["O", "1a", 0.6277, 0.7089, 0.3949], ["O", "1a", 0.7868, 0.554, 0.7822], ["O", "1a", 0.7906, 0.1262, 0.7167], ["O", "1a", 0.7848, 0.2155, 0.3558]], "relaxed_in": "r²SCAN+U (U = 1.7 eV on Mn)", "before_relaxation": {"source": "a calculated one from the Materials Project", "space_group": "P1", "cell": {"a": 4.779, "b": 5.946, "c": 8.382, "alpha": 103.52, "beta": 98.98, "gamma": 96.81}, "sites": [["K", "1a", 0, 0, 0], ["Mn", "1a", 0.9982, 0.0012, 0.5084], ["H", "1a", 0.0444, 0.6536, 0.6818], ["H", "1a", 0.3549, 0.7046, 0.6393], ["H", "1a", 0.4886, 0.5206, 0.0148], ["H", "1a", 0.6325, 0.2829, 0.378], ["H", "1a", 0.9344, 0.3371, 0.3273], ["S", "1a", 0.3735, 0.6742, 0.2594], ["S", "1a", 0.6122, 0.3199, 0.7524], ["O", "1a", 0.1815, 0.7723, 0.6546], ["O", "1a", 0.2004, 0.8645, 0.2918], ["O", "1a", 0.2085, 0.4391, 0.2311], ["O", "1a", 0.3643, 0.2801, 0.611], ["O", "1a", 0.4717, 0.6909, 0.0931], ["O", "1a", 0.5092, 0.3059, 0.9114], ["O", "1a", 0.6293, 0.7133, 0.3927], ["O", "1a", 0.779, 0.5555, 0.7764], ["O", "1a", 0.7906, 0.131, 0.7162], ["O", "1a", 0.8013, 0.2147, 0.3522]]}}, "notes_on_the_results": {"notes": ["DFT reaches this structure both by itself and after a learned potential has taken the relaxation's first steps. No distortion of lower symmetry was looked for, except any that an order of spins or orbitals brings, so the crystal may be unstable against one.", "Another state ties with parallel spins, which are shown by convention.", "The lowest orders that were compared lie within 1 meV per magnetic atom of each other, so in this method the crystal would order only below about 10 K, if at all, unless other pairs of spins couple more strongly.", "Through its 6 O, Mn shares corners with 4 S. Through its 4 O, each S shares corners with 2 Mn. That count leaves out K.", "The magnetic order is undecided, since the lowest states are too close to rank with confidence.", "The gap depends on the order: in r²SCAN+U and on the same k-points, another state, with opposed spins and no net moment, has a gap that is 0.16 eV wider.", "Occupations of the d shells' natural orbitals, out of 1 for each spin, with U = 1.7 eV on Mn: Mn, majority 1.00 × 3, 0.99 × 2 and minority 0.08 × 2, 0.02 × 2, 0.01.", "The band gap is indirect, from the zone-boundary point k = (0.5, 0, 0) to Γ. Both edges of the gap belong to the majority spin. The least direct gap within one spin lies at Γ. Here k is in the reciprocal axes of the conventional cell."]}, "run_times": {"relaxation_and_ground_state": ["The learned potential PET-OMat, first guess at the structure, which DFT may not use (19 atoms): 11 s on 4 vCPUs (Intel Xeon).", "r²SCAN+U single point, 15 runs (spin-polarised): from 5 s (19 atoms, 48 k-points, light settings) to 46 s (19 atoms, 192 k-points) on 16 vCPUs, summing to 4.8 min.", "r²SCAN+U relaxation, 2 runs (19 atoms, spin-polarised): 16 s (30 k-points, 8 steps) and 75 s (48 k-points, 11 steps) on 16 vCPUs.", "r²SCAN+U single point with band energies, 2 runs (19 atoms, 192 k-points, spin-polarised): 36 s (bands at 29 k-points) and 61 s (bands at 178 k-points) on 16 vCPUs (Intel Xeon).", "Together these used 2.1 vCPU-hours."]}}